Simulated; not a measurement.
{"formula": "CuNi3O6", "space_group": "Cmmm", "property": "magnetocrystalline anisotropy and orbital moments", "method": {"name": "r²SCAN with spin–orbit coupling, by second variation with a local stand-in for r²SCAN's exchange–correlation kernel in the spins' response", "program": "dft", "known_error": "On 20 ferromagnetic metals in our tests, given their measured structures and orders, it had the measured easy direction for 15 and the anisotropy constant within a factor of two for 10, but another order can reverse its sign."}, "notes": ["These values belong to the calculated collinear order, which may well not be the real one, and another order would have others.", "The finest k-mesh has 4,320 points, with 62 empty bands and a smearing of 0.1 eV.", "The remaining notes are on the crystal's structure and ground state.", "r²SCAN+U can choose the wrong magnetic order, or give one to a crystal that really has none."], "caution": "The crystal's structure or ground state is in some doubt; see the notes after the results.", "values": {"anisotropy_constant_MJ_per_m3": null}, "structure": {"cell": {"a": 6.881, "b": 9.386, "c": 2.846}, "sites": [["Cu", "2a", 0, 0, 0], ["Ni", "2b", 0.5, 0, 0], ["Ni", "4f", 0.25, 0.25, 0.5], ["O", "4j", 0, 0.1522, 0.5], ["O", "8p", 0.1929, 0.3711, 0]], "relaxed_in": "r²SCAN+U (U = 3 eV on Cu and 2.4 eV on Ni)", "starting_structure": "a calculated one from the Open Quantum Materials Database"}, "ground_state": {"method": "r²SCAN+U", "program": "dft", "energy_above_hull_meV_per_atom": 144, "magnetic_order": "ferrimagnetic"}, "notes_on_the_results": {"notes": ["None of the figures below is given as a value, since it is an oxide or a halide that comes out as a metal, which is often false and then spoils the anisotropy.", "Spin–orbit coupling is added to the collinear state by second variation. In r²SCAN the spin moments within atomic spheres are Cu 0.67, Ni1 0.25, Ni2 −0.27, O1 0.19, O2 0.05 μB. This calculation leaves out the U, so its moments and gap differ from the ground state's. The net spin moment gives μ₀M = 0.12 T. The magnetic atoms are taken to be those of Cu and Ni2.", "The easiest direction comes out as b. Spins along c cost 0.0165 meV per magnetic atom more, and along a, the hardest, 0.1167. The barrier between the first two is K = 0.087 MJ/m³, to within about 0.003 from the k-points and their smearing.", "Orbital moments within atomic spheres, in second variation, with the spins along b and then along c, and positive where parallel to the atom's spin: Cu 0.038 and 0.037; Ni1 0.025 and 0.001; Ni2 0.015 and 0.013 μB.", "In the calculated order, spins are parallel out to 2.85 Å, and opposed in all of the Cu–Ni2 pairs at 3.24 Å and in none of the Ni2–Ni2 pairs at 3.44 Å. That leaves out the Ni atoms with smaller moments. An element's sites are numbered as they come in the structure. The real crystal's pattern can be another.", "The remaining notes are on the crystal's structure and ground state.", "The crystal comes out as a metal with its U, which suits insulators: a U favours moments, and an order of charges or orbitals that would open a gap can be missed."]}, "run_times": {"this_property": ["r²SCAN single point with force-theorem magnetic anisotropy, 2 runs (10 atoms, 540 k-points, spin-polarised): 61 s and 98 s (4,320-point k-mesh for the non-self-consistent bands) on 16 vCPUs (AMD EPYC).", "pymatgen, Ewald sums of magnetic dipoles: 1 s on 4 vCPUs (Intel Xeon).", "Together these used 42 vCPU-minutes."]}}